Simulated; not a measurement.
{"formula": "Tl2GeCl4", "space_group": "I4/mmm", "property": "relaxed structure and formation energy", "method": {"name": "r²SCAN+rVV10", "program": "our DFT code"}, "notes": ["A learned potential took the relaxation's first steps, and DFT finished it. No distortion of lower symmetry was looked for, except any that an order of spins or orbitals brings, so the crystal may be unstable against one.", "The values with spin–orbit coupling rest on a further run, with no atom moved. All the others leave it out. In our tests on six compounds, our DFT code and VASP differed by 0.01 eV per atom on average in the coupling's effect on the formation energy.", "The hull is built from a list of measured and predicted phases of these elements, in the same method. Most of those were relaxed by a learned potential and then loosely by DFT, which in a few left the potential's cell as it was.", "Without spin–orbit coupling, which lowers free atoms of Tl, Pb, Bi and Po, the cohesive energy is too high.", "A label such as Cl1 counts that element's sites, in the structure's order.", "The formation energy is relative to hcp Tl, diamond Ge and Cl₂ molecules.", "Our list of phases has no other structure of this formula, so none was compared.", "Without spin–orbit coupling, the gap in r²SCAN+rVV10 of a halide of Tl or Pb is typically about 10% too narrow."], "structure": {"cell": {"a": 5.12, "c": 15.768}, "sites": [["Tl", "4e", 0, 0, 0.3583], ["Ge", "2a", 0, 0, 0], ["Cl", "4c", 0, 0.5, 0], ["Cl", "4e", 0, 0, 0.1673]], "relaxed_in": "r²SCAN+rVV10", "before_relaxation": {"source": "a calculated one from the Open Quantum Materials Database", "space_group": "I4/mmm", "cell": {"a": 5.202, "c": 15.977}, "sites": [["Tl", "4e", 0, 0, 0.3563], ["Ge", "2a", 0, 0, 0], ["Cl", "4c", 0, 0.5, 0], ["Cl", "4e", 0, 0, 0.1666]]}}, "values": {"formation_energy_eV_per_atom": -1.069, "energy_above_hull_meV_per_atom": 64, "cohesive_energy_eV_per_atom": 3.07, "band_gap_eV": 1.47, "gap_is_direct": true, "least_direct_gap_eV": 1.47, "density_g_per_cm3": 5.01, "volume_Å3_per_atom": 29.53, "magnetic_order": "none", "formation_energy_with_spin_orbit_eV_per_atom": -1.015, "band_gap_with_spin_orbit_eV": 1.41, "least_direct_gap_with_spin_orbit_eV": 1.41, "dimensions_of_bonding": 3, "is_polar": false, "nearest_neighbours_Å": {"Ge–Cl": 2.56, "Tl–Cl": 3.01}, "neighbours": {"Tl": "5 Cl (1 at 3.01 and 4 at 3.40 Å) [4 more Cl at 3.64 Å]", "Ge": "6 Cl (4 at 2.56 and 2 at 2.64 Å) [GeCl₆ octahedron]", "Cl1": "2 Ge at 2.56 Å (180° apart) and 4 Tl at 3.40 Å", "Cl2": "1 Ge at 2.64 Å and 1 Tl at 3.01 Å (Ge–Cl–Tl 180°)"}, "lowest_mixture_of_other_formulas": [{"formula": "TlGeCl3", "space_group": "P2_1/m", "share_of_atoms": 0.714, "formation_energy_eV_per_atom": -1.101, "structure_is_from": "Alexandria"}, {"formula": "TlCl", "space_group": "Pm-3m", "share_of_atoms": 0.286, "formation_energy_eV_per_atom": -1.214, "structure_is_from": "the Materials Project"}], "energy_above_that_mixture_meV_per_atom": 64}, "notes_on_the_results": {"notes": ["Through its 5 Cl, Tl shares a face with 1 Tl, edges with 4 Ge, and corners with 8 Tl (Tl–Cl–Tl 98 to 180°) and 1 Ge. Through its 6 Cl, Ge shares edges with 8 Tl, and corners with 2 Tl and 4 Ge (Ge–Cl–Ge 180°).", "No moments survive from a start with parallel spins.", "The band gap is direct, at the zone-boundary point k = (0.5, 0.5, 0). Here k is in the reciprocal axes of the conventional cell."], "on_the_method": {"known_error": "On compounds with a large volume per atom in our tests, it missed measured formation enthalpies by 0.06 eV per atom and volumes by 1.7% on average. Its competing phases and elements may have used any of our builds. Put on one zero, their energies agreed within 0.13 meV per atom in nine of ten, but about one magnetic run in fifty ended in another state."}}, "run_times": {"relaxation_and_ground_state": ["The learned potential PET-MAD, first guess at the structure, which DFT may not use (7 atoms): 10 s on 4 vCPUs (AMD EPYC).", "Our DFT code, r²SCAN+rVV10 single point, 2 runs (7 atoms): 6 s (32 k-points) and 10 s (75 k-points, spin-polarised) on 4 vCPUs (Intel Xeon).", "Our DFT code, r²SCAN+rVV10 relaxation (7 atoms, 75 k-points, 5 steps): 10 s on 4 vCPUs (Intel Xeon).", "Our DFT code, r²SCAN+rVV10 relaxation (7 atoms, 200 k-points, 5 steps): 4 s on 16 vCPUs (AMD EPYC).", "Our DFT code, r²SCAN+rVV10 single point with band energies, 6 runs (7 atoms, 75 k-points): from 6 s (bands at 16 k-points) to 15 s (bands at 50 k-points) on 4 vCPUs (Intel Xeon), summing to 46 s.", "Our DFT code, r²SCAN+rVV10+SOC single point with band energies (7 atoms, 32 k-points, bands at 7 k-points): 12 s on 4 vCPUs (Intel Xeon).", "Together these used 7.3 vCPU-minutes."]}}